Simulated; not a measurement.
{"formula": "Ta2Nb4Ga3C3", "space_group": "C2/c", "property": "Bader charges", "method": {"name": "r²SCAN, with Bader's analysis of the density", "program": "our DFT code", "known_error": "In our tests on over 100 crystals, our DFT code's and VASP's mean charges of an element differed by 0.01 e in the median, and by about 0.3 e at most, in perchlorates, where our DFT code's match a calculation with all the electrons."}, "notes": ["A Bader charge is not an oxidation state: in a salt it's usually smaller, and in an alloy it also counts how the atoms share the space.", "Our own script averages the atoms' charges, and gives any maximum of the density on a bond between two like atoms of a non-metal or metalloid to those atoms.", "Electrons between the atoms, as in an electride, count as an atom's unless the density has a maximum there.", "The values leave out spin–orbit coupling."], "structure": {"cell": {"a": 9.385, "b": 5.419, "c": 13.909, "beta": 102.99}, "sites": [["Ta", "8f", 0.0544, 0.0841, 0.9109], ["Nb", "8f", 0.1136, 0.4181, 0.0909], ["Nb", "8f", 0.219, 0.4159, 0.4091], ["Ga", "4e", 0, 0.5889, 0.25], ["Ga", "8f", 0.1638, 0.0806, 0.2497], ["C", "4c", 0.25, 0.25, 0], ["C", "8f", 0.0825, 0.2476, 0.5]], "relaxed_in": "r²SCAN", "starting_structure": "a calculated one from the Open Quantum Materials Database"}, "values": {"mean_charges_e": {"Ta": 1.36, "Nb": 1.27, "Ga": -0.68, "C": -1.92}, "mean_basin_volumes_Å3": {"Ta": 13.9, "Nb": 13.6, "Ga": 19.0, "C": 11.1}}, "ground_state": {"method": "r²SCAN", "program": "our DFT code", "energy_above_hull_meV_per_atom": 4, "magnetic_order": "none"}, "run_times": {"this_property": ["Our DFT code, r²SCAN single point with Bader charges (24 atoms, 300 k-points): 54 s on 16 vCPUs (Intel Xeon)."]}}